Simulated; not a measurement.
{"formula": "Ni6Pt", "space_group": "C2/m", "property": "Bader charges", "method": {"name": "r²SCAN, with Bader's analysis of the density", "program": "our DFT code", "known_error": "In our tests on over 100 crystals, our DFT code's and VASP's mean charges of an element differed by 0.01 e in the median, and by about 0.3 e at most, in perchlorates, where our DFT code's match a calculation with all the electrons."}, "notes": ["A Bader charge is not an oxidation state: in a salt it's usually smaller, and in an alloy it also counts how the atoms share the space.", "Our own script averages the atoms' charges, and gives any maximum of the density on a bond between two like atoms of a non-metal or metalloid to those atoms.", "Electrons between the atoms, as in an electride, count as an atom's unless the density has a maximum there.", "The values leave out spin–orbit coupling.", "The remaining notes are on the crystal's structure and ground state.", "r²SCAN can give a metal moments that are too large, or that the real one lacks, and can choose the wrong order."], "structure": {"cell": {"a": 10.814, "b": 2.571, "c": 6.142, "beta": 111.22}, "sites": [["Ni", "4i", 0.1457, 0, 0.4353], ["Ni", "4i", 0.2795, 0, 0.8517], ["Ni", "4i", 0.4271, 0, 0.2952], ["Pt", "2a", 0, 0, 0]], "relaxed_in": "r²SCAN", "starting_structure": "a calculated one from the Alexandria database"}, "values": {"mean_charges_e": {"Ni": 0.09, "Pt": -0.56}, "mean_basin_volumes_Å3": {"Ni": 10.6, "Pt": 15.9}}, "ground_state": {"method": "r²SCAN", "program": "our DFT code", "energy_above_hull_meV_per_atom": 31, "magnetic_order": "ferromagnetic"}, "run_times": {"this_property": ["Our DFT code, r²SCAN single point with Bader charges (7 atoms, 1,120 k-points, spin-polarised): 53 s on 16 vCPUs (AMD EPYC)."]}}